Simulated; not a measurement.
{"formula": "LiHSeO3", "space_group": "P2_12_12_1", "property": "surface energy and band edges", "of": {"face": "(0 0 1)", "termination": "O, with Li at 0.29 Å beneath it as cut"}, "method": {"name": "r²SCAN on a slab, with HSE06 for the band edges that are marked so", "program": "dft", "known_error": "In our tests on ten faces, ionisation energies were on average 0.4 eV off in HSE06 and 0.8 in r²SCAN, and up to 1.1 and 1.7 too low (MgO), and seven faces' affinities 0.3 and 0.4 eV off on average, and up to 0.9 and 1.2; the surface energy is untested."}, "notes": ["The band edges are the crystal's own, and leave out the face's states in the gap.", "The cut breaks 7.6 Li–O (1.91 Å) bonds per nm², for the two new faces together.", "The slab is bare and stoichiometric. A learned potential (PET-OMat) chose its cut and starting positions, from which r²SCAN relaxed it, with its middle held. A reconstruction may have been missed.", "The remaining notes are on the crystal's structure and ground state.", "The gap in r²SCAN is typically 20 to 30% too narrow, by our tests."], "values": {"surface_energy_J_per_m2": 0.36, "ionisation_energy_eV": 6.9, "electron_affinity_eV": 2.02, "ionisation_energy_hse06_eV": 7.59, "electron_affinity_hse06_eV": 1.67, "gap_at_face_eV": 4.71, "filled_surface_states_above_valence_top_eV": 0.16, "tensile_surface_stress_averaged_over_directions_N_per_m": -0.1, "outer_atoms_move_out_from_slab_middle_A": {"O": -0.02}}, "structure": {"cell": {"a": 5.058, "b": 5.223, "c": 11.191}, "sites": [["Li", "4a", 0.0067, 0.0666, 0.1671], ["H", "4a", 0.0174, 0.0626, 0.5803], ["Se", "4a", 0.1182, 0.4845, 0.6027], ["O", "4a", 0.1424, 0.4135, 0.1929], ["O", "4a", 0.1808, 0.1437, 0.6155], ["O", "4a", 0.2366, 0.5422, 0.4658]], "relaxed_in": "r²SCAN", "starting_structure": "a calculated one from the Materials Project", "slab": {"atoms": 48, "thickness_A": 22.4, "surface_cell": {"a": 5.06, "b": 5.22, "gamma": 90.0}}}, "ground_state": {"method": "r²SCAN", "program": "dft", "energy_above_hull_meV_per_atom": 0, "magnetic_order": "none"}, "notes_on_the_results": {"notes": ["Another cut of this face gives 0.41 J/m²."]}, "run_times": {"this_property": ["The learned potential PET-OMat, first guess at the structure, which DFT may not use (24 atoms): 8 s on 4 vCPUs (AMD EPYC).", "The learned potential PET-OMat, screening and relaxations of candidate slabs, 4 runs: from 69 s (at most 128 atoms, 1 face) to 10 min (at most 128 atoms, 12 faces) on 16 vCPUs, summing to 20 min.", "r²SCAN relaxation in a fixed cell, 8 runs (cell with vacuum): from 8 s (24 atoms, 16 k-points, 5 steps) to 1.8 min (120 atoms, 8 k-points, 7 steps) on 16 vCPUs, summing to 6.2 min.", "r²SCAN single point, 7 runs (cell with vacuum): from 8 s (48 atoms, 8 k-points) to 56 s (120 atoms, 8 k-points) on 16 vCPUs, summing to 2.9 min.", "r²SCAN single point, 8 runs: from 23 s (24 atoms, 40 k-points) to 60 s (48 atoms, 6 k-points, cell with vacuum) on 4 vCPUs (Intel Xeon), summing to 4.5 min.", "r²SCAN single point with band energies, 4 runs (cell with vacuum): from 49 s (48 atoms, 16 k-points, bands at 28 k-points) to 3.9 min (120 atoms, 8 k-points, bands at 18 k-points) on 16 vCPUs (Intel Xeon), summing to 6.8 min.", "r²SCAN single point with band energies, 2 runs (24 atoms, bands at 1 k-point): 18 s (18 k-points) and 21 s (24 k-points) on 4 vCPUs (Intel Xeon).", "HSE06 single point with band energies (24 atoms, 18 k-points, bands at 5 k-points): 32 s on 16 vCPUs (Intel Xeon).", "HSE06 single point, 4 runs (cell with vacuum): from 20 s (24 atoms, 9 k-points) to 1.9 min (48 atoms, 6 k-points) on 16 vCPUs (Intel Xeon), summing to 4.3 min.", "Together these used 11 vCPU-hours.", "These runs were for 4 cuts of its faces together."]}}